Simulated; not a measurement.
{"formula": "BaTi5O11", "space_group": "P2_1/c", "property": "spin–orbit splittings at the band edges", "method": {"name": "r²SCAN with spin–orbit coupling", "program": "dft", "known_error": "In our tests on 11 semiconductors with no atom heavier than tellurium, r²SCAN's split-off energies were typically 5% under the measured ones (in Carrier and Wei, arXiv:cond-mat/0403409), while its gaps are usually too narrow, and its spin splittings have had only one test against measurement (Sakano et al., arXiv:1205.3005)."}, "notes": ["The bands, and so the gap, were made self-consistent with spin–orbit coupling, with no atom moved.", "The crystal has an inversion, which with time reversal keeps every level twofold, so no band's spins are split.", "Coordinates of k are in the reciprocal axes of the conventional cell.", "The remaining notes are on the crystal's structure and ground state.", "In a wide-gap oxide of Ti, V, Nb, Ta, Mo or W, the gap in r²SCAN is typically 0 to 15% below the measured edge of absorption, by our tests."], "structure": {"cell": {"a": 7.545, "b": 14.092, "c": 9.94, "beta": 130.28}, "sites": [["Ba", "4e", 0.0343, 0.0823, 0.2346], ["Ti", "4e", 0.024, 0.661, 0.6559], ["Ti", "4e", 0.2394, 0.1758, 0.6894], ["Ti", "4e", 0.2951, 0.6611, 0.0512], ["Ti", "4e", 0.4765, 0.5095, 0.7314], ["Ti", "4e", 0.4905, 0.1743, 0.0699], ["O", "4e", 0.0196, 0.6037, 0.8401], ["O", "4e", 0.0125, 0.7477, 0.0064], ["O", "4e", 0.2114, 0.5717, 0.6713], ["O", "4e", 0.2345, 0.2394, 0.8708], ["O", "4e", 0.2473, 0.0871, 0.0254], ["O", "4e", 0.2667, 0.7412, 0.875], ["O", "4e", 0.2808, 0.0833, 0.5835], ["O", "4e", 0.2992, 0.5909, 0.2282], ["O", "4e", 0.4798, 0.2412, 0.2427], ["O", "4e", 0.4987, 0.0979, 0.9118], ["O", "4e", 0.5063, 0.5745, 0.1065]], "relaxed_in": "r²SCAN", "starting_structure": "a measured one from the Crystallography Open Database"}, "values": {"r²SCAN_gap_without_the_coupling_eV": 3.14, "r²SCAN_gap_with_the_coupling_eV": 3.13, "valence_top_at": "zone-boundary point k = (0.5, 0, 0)", "conduction_bottom_at": "zone-boundary point k = (0.5, 0, 0)", "valence_spin_splitting_meV": 0, "valence_spin_splitting_coefficient_α_eV_Å": 0, "conduction_spin_splitting_meV": 0, "conduction_spin_splitting_coefficient_α_eV_Å": 0}, "ground_state": {"method": "r²SCAN", "program": "dft", "energy_above_hull_meV_per_atom": 1, "magnetic_order": "none"}, "notes_on_the_results": {"notes": ["Without the coupling, neither edge is a threefold level that lies clear of the other bands, so no split-off energy is given."]}, "run_times": {"this_property": ["r²SCAN+SOC single point with band energies (68 atoms, 12 k-points, with a search for the band edges over many further k-points): 2.1 h on 16 vCPUs (AMD EPYC)."]}}